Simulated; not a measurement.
{"formula": "MgSnO3", "space_group": "I4/mcm", "property": "orbital make-up of the electronic states", "method": {"name": "r²SCAN, with Löwdin's projections of the states", "program": "our DFT code", "known_error": "In our tests on 61 crystals, our DFT code and VASP agreed within 0.05 eV on a centre and 1 point on a share nine times in ten, but another choice of orbitals often changes a share by 10 to 60% of itself, and typically moves a centre by 0.1 eV, or by 0.3 for an early metal's d and 0.7 for a metal's p."}, "notes": ["Our DFT code projects the states on free atoms' orbitals, made orthogonal by Löwdin's method, and our own script averages over energy, so counts and shares are approximate.", "A shell's centre is the mean energy of the middle 80% of its filled states, over all its element's atoms, and its marks are the means around their 10% and 90% points. Its count includes its share of the bonds, so a formally empty shell has one too.", "What a shell has below the lowest energy that is counted, as in the 2s bands of N, O and F, is left out, so its count can be short.", "Energies are from the valence-band top, and states are counted down to −12 eV, or −17 for Sn 5s. A shell may have gaps between its marks, so its centre is a mean and needn't be a level. Weight in a distant band can pull a mark far out, and the centre too.", "The shares of the highest filled and the lowest empty state are means over any states that are degenerate with them. Those within 0.3 eV can differ, since a flatter band nearby can outweigh that state.", "These states are calculated without spin–orbit coupling, which would split Sn 5p.", "The remaining notes are on the crystal's structure and ground state.", "The gap of an oxide of Zn, Cd, In or tetravalent Sn in r²SCAN is often half the real one."], "caution": "Some of these results are doubtful; see the notes after them.", "values": {"filled_shells": {"Sn 5s": {"electrons_per_atom": 0.6, "centre_eV": -6.76, "lower_mark_eV": -9.5, "upper_mark_eV": -4.0}, "Sn 5p": {"electrons_per_atom": 0.9, "centre_eV": -4.06, "lower_mark_eV": -6.1, "upper_mark_eV": -2.1}, "O 2p": {"electrons_per_atom": 5.2, "centre_eV": -2.22, "lower_mark_eV": -5.1, "upper_mark_eV": -0.4}}, "shares_within_0.3_eV_of_the_valence_band_top_percent": {"O 2p": 96, "Sn 5p": 1, "the rest": 3}, "shares_within_0.3_eV_of_the_conduction_band_bottom_percent": {"Sn 5s": 22, "O 2p": 8, "Sn 5p": 1, "the rest": 69}, "shares_of_the_highest_filled_state_percent": {"O 2p": 97, "the rest": 3}, "shares_of_the_lowest_empty_state_percent": {"Sn 5s": 23, "O 2p": 4, "the rest": 73}}, "structure": {"cell": {"a": 5.491, "c": 7.815}, "sites": [["Mg", "4b", 0, 0.5, 0.25], ["Sn", "4c", 0, 0, 0], ["O", "4a", 0, 0, 0.25], ["O", "8h", 0.1615, 0.6615, 0]], "relaxed_in": "r²SCAN", "starting_structure": "a guess, made by putting other elements into another crystal's structure, and relaxing or resizing it with learned potentials"}, "ground_state": {"method": "r²SCAN", "program": "our DFT code", "energy_above_hull_meV_per_atom": 369, "magnetic_order": "none"}, "notes_on_the_results": {"notes": ["The rest of the states lies in shells that aren't named, such as most elements' outer s, or in no orbital, as between the atoms. At the conduction-band bottom it is so large that the named shells are a poor description. Most metals' empty p shells aren't projected on, so their neighbours' counts and shares take in part of that weight.", "The remaining notes are on the crystal's structure and ground state.", "Another structure of this formula, one from the Materials Project in space group R-3, lies 360 meV per atom below the crystal."]}, "run_times": {"this_property": ["Our DFT code, r²SCAN single point with density of states (10 atoms, 7×7×7 k-mesh, 14×14×14 k-mesh for the density of states): 15 s on 16 vCPUs (AMD EPYC)."]}}